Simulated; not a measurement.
{"formula": "Sr2Cu4GaSn3", "space_group": "P-4m2", "property": "electric field gradients and quadrupole couplings", "method": {"name": "r²SCAN", "program": "dft", "known_error": "In our tests on 74 crystals, 83 quadrupole couplings of various elements lay typically 10% from the measured ones, and within 25% four times in five, though small ones can be far off."}, "notes": ["The gradients are for atoms at rest. Vzz is the tensor's principal value of largest size. A coupling is the size of eQVzz/h, for the isotope's tabulated quadrupole moment Q (Stone, IAEA, INDC(NDS)-0833, 2021). A site's number counts its element's sites in the structure's order.", "Spin–orbit coupling is left out, which can move the gradients at and beside Sn. In our tests it moved some heavy elements' by next to nothing, and Bi's in Bi₂Se₃ by over half."], "caution": "Some of these results are doubtful; see the notes after them.", "structure": {"cell": {"a": 4.453, "c": 10.7}, "sites": [["Sr", "2g", 0, 0.5, 0.2483], ["Cu", "1a", 0, 0, 0], ["Cu", "1b", 0.5, 0.5, 0], ["Cu", "2g", 0, 0.5, 0.6268], ["Ga", "1c", 0.5, 0.5, 0.5], ["Sn", "1d", 0, 0, 0.5], ["Sn", "2g", 0, 0.5, 0.8724]], "relaxed_in": "r²SCAN", "starting_structure": "a calculated one from the Alexandria database"}, "values": {"sites": {"Sr": {"Vzz_1e21_V_per_m2": 1.93, "asymmetry": 0.3, "isotope": "87Sr", "quadrupole_coupling_size_MHz": 14.2, "highest_NQR_line_MHz": 2.35}, "Cu1": {"Vzz_1e21_V_per_m2": -0.24, "asymmetry": 0.0, "Vzz_axis": "along c", "isotope": "63Cu", "quadrupole_coupling_size_MHz": 1.27, "highest_NQR_line_MHz": 0.634}, "Cu2": {"Vzz_1e21_V_per_m2": -0.18, "asymmetry": 0.0, "Vzz_axis": "along c", "isotope": "63Cu", "quadrupole_coupling_size_MHz": 0.963, "highest_NQR_line_MHz": 0.482}, "Cu3": {"Vzz_1e21_V_per_m2": 0.96, "asymmetry": 0.22, "Vzz_axis": "at right angles to c", "isotope": "63Cu", "quadrupole_coupling_size_MHz": 5.11, "highest_NQR_line_MHz": 2.58}, "Ga": {"Vzz_1e21_V_per_m2": -4.82, "asymmetry": 0.0, "isotope": "69Ga", "quadrupole_coupling_size_MHz": 19.9, "highest_NQR_line_MHz": 9.97}, "Sn1": {"Vzz_1e21_V_per_m2": -12.5, "asymmetry": 0.0}, "Sn2": {"Vzz_1e21_V_per_m2": 4.03, "asymmetry": 0.16}}}, "ground_state": {"method": "r²SCAN", "program": "dft", "energy_above_hull_meV_per_atom": 42, "magnetic_order": "none"}, "notes_on_the_results": {"notes": ["At Cu1, a coarser mesh of k-points changes the gradient by 10%.", "At Cu3, a coarser mesh of k-points changes the gradient by 15%.", "By Löwdin's projections, Cu1's d orbitals hold 9.74 electrons, and dxy + dx²−y² − (dxz + dyz)/2 − dz² is +0.01, with z along the axis of Vzz; Cu2's d orbitals hold 9.74 electrons, and dxy + dx²−y² − (dxz + dyz)/2 − dz² is 0.00, with z along the axis of Vzz; Cu3's d orbitals hold 9.72 electrons, and dxy + dx²−y² − (dxz + dyz)/2 − dz² is 0.00, with z along the axis of Vzz. These counts move charge from anions to cations, so they compare only between sites with like neighbours, and to about 0.03 electron. A positive imbalance makes Vzz more positive, but uneven p orbitals, which aren't counted, often outweigh it.", "At Sr, Ga, Sn1 and Sn2, a coarser mesh of k-points may change the gradient by up to a quarter, or by 0.04 × 10²¹ V/m² where it is small."]}, "run_times": {"this_property": ["r²SCAN single point with electric field gradients (10 atoms, 1,960 k-points): 38 s on 16 vCPUs (AMD EPYC).", "r²SCAN single point with electric field gradients (10 atoms, 864 k-points): 79 s on 4 vCPUs (AMD EPYC).", "r²SCAN single point (10 atoms, 432 k-points): 64 s on 4 vCPUs (AMD EPYC).", "Together these used 20 vCPU-minutes."]}}